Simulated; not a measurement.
{"formula": "Sr3HfGe2O9", "space_group": "P-3m1", "property": "spin–orbit splittings at the band edges", "method": {"name": "r²SCAN with spin–orbit coupling", "program": "dft", "known_error": "In our tests on 11 semiconductors with no atom heavier than tellurium, r²SCAN's split-off energies were typically 5% under the measured ones (in Carrier and Wei, arXiv:cond-mat/0403409), while its gaps are usually too narrow, and its spin splittings have had only one test against measurement (Sakano et al., arXiv:1205.3005)."}, "notes": ["The bands, and so the gap, were made self-consistent with spin–orbit coupling, with no atom moved.", "The crystal has an inversion, which with time reversal keeps every level twofold, so no band's spins are split.", "The remaining notes are on the crystal's structure and ground state.", "The gap in r²SCAN is typically 20 to 30% too narrow, by our tests."], "structure": {"cell": {"a": 5.513, "c": 6.781}, "sites": [["Sr", "1a", 0, 0, 0], ["Sr", "2d", "1/3", "2/3", 0.3199], ["Hf", "1b", 0, 0, 0.5], ["Ge", "2d", "1/3", "2/3", 0.8369], ["O", "3e", 0.5, 0, 0], ["O", "6i", 0.1733, 0.8267, 0.6775]], "relaxed_in": "r²SCAN", "starting_structure": "a calculated one from the Alexandria database"}, "values": {"r²SCAN_gap_without_the_coupling_eV": 3.21, "r²SCAN_gap_with_the_coupling_eV": 3.21, "valence_top_at": "A", "conduction_bottom_at": "Γ", "valence_spin_splitting_meV": 0, "valence_spin_splitting_coefficient_α_eV_Å": 0, "conduction_spin_splitting_meV": 0, "conduction_spin_splitting_coefficient_α_eV_Å": 0}, "ground_state": {"method": "r²SCAN", "program": "dft", "energy_above_hull_meV_per_atom": 36, "magnetic_order": "none"}, "notes_on_the_results": {"notes": ["Without the coupling, the valence edge at A has three levels within 24 meV. With it, the second pair of levels there lies 19 meV lower than the first, and the third 35 meV lower. The closest fit to one threefold level has a split-off energy of 19 meV. That doesn't count as a value, since unrelated levels can fit so small an energy by chance.", "Without the coupling, the conduction edge isn't a threefold level that lies clear of the other bands, so it gets no split-off energy."]}, "run_times": {"this_property": ["r²SCAN+SOC single point with band energies (15 atoms, 4×4×4 k-mesh, with a search for the band edges over many further k-points): 12 s on 16 vCPUs (AMD EPYC)."]}}